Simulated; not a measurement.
{"host": "amorphous Ni₅₀Zr₅₀", "what": "The cells of an amorphous conductor, as hosts for diffusing guests.", "lab_check": "Only four hosts' densities were compared with measured ones, and with no pass mark. The main method's was 3% under that of Ta–Si–N (from Pokela et al.'s atomic density, 1991), 7% over that of Ni–P (Ogi et al., 2002), 0.2% under that of CuZr (as quoted in arXiv:2508.11989), and 3% under that of Pd₄Si (as quoted by Rodríguez et al., 2022).", "method": "Plane-wave PAW r²SCAN, with a Gaussian smearing of 0.1 eV. The lattices and values are on a shifted 2×2×2 mesh, and the atoms were last relaxed at the one k-point (¼, ¼, ¼). PBEsol's and RPBE's densities only scale those cells to the same pressure. The states at the Fermi level are a mean over 0.5 eV, of both spins. Neighbours lie within 0.45 Å of the sum of the two covalent radii.", "cells": "3 periodic cells with no surface, chosen from four or five for a low energy and no strong Bragg peak, though so small a cell can be partly ordered or demixed. Learned potentials quenched them from the melt (NEP89, under 1 GPa, at about 1, 20 and 30 K/ps). The learned PET-MAD-S 1.6 annealed each briefly and kept whichever of 380 or more local disturbances, swaps of unlike atoms among them, lowered it, and r²SCAN relaxed it to about zero stress. Such a glass can still settle further, and a deposited film can be more porous, less pure or crystalline.", "atoms_in_a_cell": {"Ni": 50, "Zr": 50}, "in_r²SCAN_without_spin": {"density_g_cm3": 7.52, "one_cell's_rough_bulk_modulus_GPa": 140, "states_at_the_Fermi_level_per_eV_and_atom": 0.84, "mean_Bader_charges_e": {"Ni": -1.28, "Zr": 1.28}}, "density_g_cm3": {"r²SCAN": 7.52, "PBEsol": 7.7, "RPBE": 7.22}, "neighbours_in_r²SCAN": {"Ni around Ni": {"count": 2.97, "mean_Å": 2.64}, "Zr around Ni": {"count": 7.09, "mean_Å": 2.79}, "Ni around Zr": {"count": 7.09, "mean_Å": 2.79}, "Zr around Zr": {"count": 8.08, "mean_Å": 3.35}}, "cells_in_r²SCAN_Å": [{"lattice": [[11.985, -0.23, 0.237], [-0.229, 11.644, 0.094], [0.236, 0.091, 11.871]], "atoms": "Ni 2.63 6.01 6.83; Ni 9.31 8.65 11.62; Ni 12.05 1.24 6.52; Ni 9.84 8.62 3.66; Ni 9.58 4.18 6.58; Ni 4.62 7.41 10.19; Ni 3.61 5.22 1.94; Ni 1.56 8.13 7.62; Ni 8.39 11.44 6.35; Ni 11.97 1.52 12.03; Ni 9.44 6.89 7.92; Ni 6.19 5.68 8.90; Ni 8.40 0.48 1.11; Ni 11.64 8.66 6.23; Ni 11.58 5.44 0.74; Ni 7.93 6.73 3.90; Ni 11.44 3.23 8.27; Ni 7.27 4.86 1.93; Ni 9.74 1.79 5.12; Ni 0.63 5.98 2.86; Ni 7.48 10.38 11.35; Ni 7.15 3.38 7.83; Ni 0.91 6.76 5.26; Ni 3.44 10.90 11.79; Ni 0.62 6.90 10.06; Ni 7.61 4.74 11.19; Ni 10.83 4.24 2.72; Ni 3.02 2.82 9.27; Ni 7.37 6.93 0.82; Ni 1.35 10.50 4.47; Ni 3.33 4.13 11.53; Ni 7.18 8.35 7.75; Ni 6.96 0.80 8.10; Ni 3.48 11.29 5.43; Ni 7.33 2.27 2.54; Ni 10.64 10.80 7.57; Ni 6.25 8.20 5.30; Ni 10.00 10.53 2.23; Ni 4.07 2.59 5.31; Ni 3.53 3.00 2.85; Ni 2.97 0.02 9.37; Ni 5.00 1.11 10.53; Ni 2.80 7.48 2.76; Ni 4.72 6.36 5.38; Ni 10.28 2.15 10.29; Ni 5.74 9.92 3.51; Ni 3.29 0.91 1.79; Ni 3.64 10.05 7.66; Ni 1.84 9.12 0.90; Ni 0.83 10.94 11.03; Zr 2.99 8.52 5.39; Zr 0.42 0.98 9.07; Zr 9.63 1.60 7.72; Zr 11.89 5.78 7.94; Zr 4.74 4.39 6.95; Zr 2.42 9.05 9.92; Zr 8.95 4.39 9.09; Zr 9.14 3.34 0.67; Zr 7.42 5.92 6.42; Zr 4.75 7.68 7.71; Zr 1.35 10.87 7.03; Zr 0.52 11.39 1.75; Zr 5.44 2.88 0.97; Zr 1.89 1.45 4.26; Zr 0.37 4.03 10.49; Zr 3.28 10.14 2.80; Zr 5.61 11.47 0.99; Zr 9.64 6.50 2.09; Zr 5.35 10.43 9.67; Zr 5.66 4.25 3.82; Zr 5.92 10.47 6.28; Zr 8.77 8.87 5.92; Zr 5.52 3.44 9.77; Zr 4.36 1.18 7.55; Zr 10.85 11.01 4.98; Zr 11.54 8.42 0.34; Zr 5.39 7.20 3.06; Zr 7.76 1.46 10.47; Zr 8.72 3.98 4.00; Zr 0.42 8.50 3.25; Zr 2.58 1.63 11.46; Zr 2.69 5.05 4.42; Zr 10.11 11.21 11.48; Zr 11.72 3.58 5.19; Zr 5.45 5.77 11.91; Zr 10.65 1.59 2.65; Zr 1.84 3.24 7.14; Zr 7.72 9.12 1.97; Zr 4.62 8.60 0.43; Zr 2.02 6.54 0.37; Zr 1.24 3.65 1.69; Zr 7.00 2.08 5.78; Zr 7.32 7.71 10.18; Zr 2.91 5.56 9.31; Zr 11.20 8.76 9.00; Zr 10.02 6.31 10.89; Zr 10.40 6.41 5.20; Zr 8.37 10.39 8.84; Zr 8.10 -0.02 3.67; Zr 5.15 1.01 3.66"}, {"lattice": [[12.036, 0.105, 0.227], [0.105, 11.823, 0.069], [0.228, 0.07, 11.63]], "atoms": "Ni 4.36 11.64 7.04; Ni 8.66 5.88 9.05; Ni 4.68 5.98 1.13; Ni 2.03 11.73 6.17; Ni 4.00 7.10 7.81; Ni 3.15 7.69 4.72; Ni 7.58 2.36 9.21; Ni 7.12 2.82 1.87; Ni 0.47 10.87 1.33; Ni 6.92 10.63 1.35; Ni 9.40 10.56 6.06; Ni 11.80 1.72 7.28; Ni 1.55 6.66 11.14; Ni 0.64 4.15 7.50; Ni 10.63 0.61 2.92; Ni 10.91 6.07 7.66; Ni 12.20 8.30 7.59; Ni 0.45 4.93 3.58; Ni 10.66 4.16 5.70; Ni 2.85 2.03 11.48; Ni 9.41 1.95 1.25; Ni 9.74 6.56 0.98; Ni 3.88 3.59 9.53; Ni 2.63 4.44 0.30; Ni 2.60 0.31 2.01; Ni 6.62 1.97 4.45; Ni 10.43 10.77 9.73; Ni 10.65 8.17 5.71; Ni 6.61 5.88 10.78; Ni 2.95 4.79 4.54; Ni 11.32 2.96 3.39; Ni 4.51 10.19 1.75; Ni 6.35 4.22 5.74; Ni 11.05 3.43 11.11; Ni 7.34 6.18 4.18; Ni 3.01 8.58 9.79; Ni 5.35 9.13 6.11; Ni 10.23 8.73 11.15; Ni 1.06 9.34 5.05; Ni 2.43 11.08 8.79; Ni 9.61 4.28 1.74; Ni 6.65 11.85 8.76; Ni 9.79 1.47 10.44; Ni 8.28 2.85 6.60; Ni 5.62 11.07 11.23; Ni 8.31 7.46 10.91; Ni 6.33 10.23 3.65; Ni 0.37 7.55 3.51; Ni 7.45 9.74 7.60; Ni 2.97 8.10 0.59; Zr 2.62 9.16 7.04; Zr 7.98 9.99 10.34; Zr 3.80 1.93 4.90; Zr 5.77 2.13 7.16; Zr 5.25 4.28 3.35; Zr 5.18 8.00 3.09; Zr 8.63 5.65 6.49; Zr 7.94 8.57 5.14; Zr 6.80 11.50 5.82; Zr 10.15 6.40 3.73; Zr 10.19 11.10 0.67; Zr 11.80 8.21 1.28; Zr 10.18 3.47 8.38; Zr 8.11 0.36 2.95; Zr 1.00 3.04 5.28; Zr 7.29 5.87 1.67; Zr 8.58 4.00 11.14; Zr 6.67 7.51 8.61; Zr 3.88 10.66 4.58; Zr 9.72 8.55 8.14; Zr 1.31 3.77 9.95; Zr 5.08 0.93 2.10; Zr 12.01 4.96 1.32; Zr 5.37 6.53 5.78; Zr 2.89 10.92 11.42; Zr 7.54 1.02 11.45; Zr 0.10 1.65 0.85; Zr 10.06 1.38 5.37; Zr 2.49 6.23 2.45; Zr 3.47 4.48 7.08; Zr 6.40 4.50 8.63; Zr 8.38 8.68 1.81; Zr 4.68 1.25 9.98; Zr 4.06 6.16 10.27; Zr 2.42 3.01 2.41; Zr 10.82 9.95 3.86; Zr 12.15 0.84 9.72; Zr 2.12 9.37 2.61; Zr 2.51 1.69 7.81; Zr 0.55 9.32 9.77; Zr 5.23 3.61 0.20; Zr 11.78 10.87 7.08; Zr 0.91 0.36 3.79; Zr 0.91 6.32 5.64; Zr 8.51 3.66 3.95; Zr 8.97 0.41 8.08; Zr 1.53 6.54 8.58; Zr 4.96 9.95 8.85; Zr 5.73 8.40 11.69; Zr 10.89 6.24 10.29"}, {"lattice": [[11.709, 0.002, 0.045], [0.002, 11.823, -0.087], [0.045, -0.086, 11.96]], "atoms": "Ni 4.19 7.13 1.75; Ni 8.89 6.15 4.52; Ni 5.60 5.35 8.71; Ni 4.69 10.35 9.88; Ni 7.28 5.41 1.55; Ni 5.12 1.04 10.89; Ni 4.15 3.25 0.25; Ni 2.76 2.91 2.38; Ni 10.81 1.53 7.75; Ni 3.19 7.97 7.05; Ni 1.52 7.33 11.17; Ni 1.65 4.60 9.90; Ni 7.54 4.20 9.49; Ni 1.54 9.81 0.44; Ni 4.91 2.69 4.29; Ni 10.26 7.01 9.48; Ni 2.80 9.87 4.74; Ni 1.54 1.01 9.57; Ni 0.60 4.32 2.04; Ni 11.32 9.05 8.30; Ni 4.61 5.03 5.01; Ni 3.41 2.56 6.52; Ni 10.78 2.58 0.61; Ni 9.12 11.44 8.27; Ni 0.38 5.36 6.50; Ni 9.05 2.10 3.80; Ni 11.43 6.70 1.39; Ni 9.21 3.71 11.36; Ni 6.38 2.12 9.17; Ni 11.42 2.61 10.09; Ni 11.10 9.25 2.03; Ni 0.94 1.74 5.58; Ni 2.63 5.68 3.00; Ni 6.55 6.56 3.66; Ni 5.25 10.61 4.28; Ni 8.69 9.59 0.76; Ni 6.74 8.40 10.92; Ni 5.46 0.84 6.34; Ni 8.17 4.66 6.94; Ni 6.92 2.87 2.41; Ni 2.18 6.39 5.23; Ni 2.15 0.42 1.92; Ni 9.13 11.05 10.88; Ni 3.43 6.37 9.83; Ni 7.34 11.05 6.15; Ni 7.27 8.84 7.19; Ni 10.38 8.58 4.36; Ni 7.77 6.60 8.77; Ni 6.78 10.68 2.31; Ni 10.58 0.79 5.23; Zr 1.72 8.01 2.29; Zr 10.47 3.72 5.56; Zr 6.65 11.48 8.64; Zr 2.26 9.46 9.04; Zr 8.56 1.19 1.23; Zr 6.46 6.49 6.35; Zr 5.64 5.89 11.23; Zr 4.91 4.62 2.43; Zr 9.36 10.94 3.08; Zr 6.74 3.14 11.74; Zr 3.30 0.73 4.55; Zr 8.71 9.03 9.25; Zr 2.60 5.42 0.41; Zr 9.71 7.05 6.75; Zr 3.97 3.48 9.78; Zr 0.91 8.51 5.90; Zr 3.72 0.76 8.39; Zr 7.49 8.93 4.63; Zr 9.20 7.49 2.32; Zr 7.38 4.07 4.51; Zr 3.87 8.41 11.61; Zr 1.17 3.07 7.86; Zr 1.27 11.46 6.80; Zr 0.69 10.76 3.64; Zr 6.87 0.78 4.15; Zr 10.00 4.46 8.70; Zr 11.02 8.57 11.47; Zr 5.78 3.31 7.09; Zr 10.02 10.35 6.20; Zr 11.67 1.91 3.04; Zr 11.35 11.27 9.56; Zr 8.58 6.33 11.31; Zr 9.01 1.63 9.96; Zr 11.55 6.16 3.97; Zr 4.63 10.10 6.63; Zr 11.31 11.66 0.67; Zr 2.97 11.59 11.35; Zr 1.55 2.50 0.04; Zr 2.08 3.81 4.65; Zr 4.84 1.31 1.75; Zr 3.41 5.43 7.25; Zr 6.54 10.87 11.78; Zr 5.29 8.01 8.80; Zr 11.39 5.02 11.47; Zr 0.86 6.67 8.58; Zr 9.52 4.26 2.12; Zr 8.47 1.67 6.70; Zr 4.26 7.66 4.35; Zr 6.43 8.16 1.55; Zr 3.90 10.18 2.26"}], "run_times": ["r²SCAN relaxations of a host's cell, and its pressures in PBEsol and RPBE, in the DFT code, 4 runs (100 atoms): 592 to 812 s each on 16 vCPUs (AMD EPYC).", "a search for open vacancies on the learned potential PET-MAD-S 1.6, 3 runs (100 atoms): 1,350 to 2,899 s each on 16 vCPUs (AMD EPYC, Intel Xeon).", "a search for paths on the learned potential PET-MAD-S 1.6, 3 runs (99 atoms): 2,690 to 2,791 s each on 4 vCPUs (AMD EPYC).", "r²SCAN relaxations and elastic bands in the DFT code, for a hop into a vacancy, 9 runs (99 atoms): 30 to 66 s each on one H200.", "r²SCAN relaxations and elastic bands in the DFT code, for a hop into a vacancy, 3 runs (99 atoms): 28 to 63 s each on one H100.", "searches for lower electronic states, and single points in r²SCAN, PBEsol and RPBE, in the DFT code, 3 runs (100 atoms): 38 to 57 s each on one H200.", "r²SCAN relaxations at two volumes in the DFT code (100 atoms): 12 s on one H200."]}